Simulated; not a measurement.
{"formula": "Ta2RhS6", "space_group": "C2/m", "property": "surface energy and work function", "of": {"face": "(4 0 -1)", "termination": "S, with S at 0.49 Å, Ta at 1.36 Å, S at 2.09 Å and Rh at 2.67 Å beneath it as cut"}, "method": {"name": "r²SCAN+rVV10 on a slab", "program": "dft", "known_error": "In our r²SCAN tests, work functions were 0.2 eV too low on average and up to 0.7 (37 faces of 16 crystals), and five elements' mean surface energies within 21% of measurement; compounds' are untested."}, "notes": ["The surface stress is rough: in our test on one face of a metal, it went from 0.8 to 1.9 N/m with the mesh and the thickness.", "Layers, chains or molecules can stay where the learned potential left them, with forces under the limit, so the outer atoms' moves are unsure.", "The cut isn't flat, but goes round some atoms.", "The cut breaks 3.4 Ta–S (2.61 Å) bonds per nm², for the two new faces together.", "The slab is bare and stoichiometric. A learned potential (PET-OMat) chose its cut and starting positions, from which r²SCAN+rVV10 relaxed it. A reconstruction may have been missed, and no other thickness was tried.", "The values leave out spin–orbit coupling."], "values": {"surface_energy_J_per_m2": 0.34, "work_function_eV": 6.3, "tensile_surface_stress_averaged_over_directions_N_per_m": 0.5, "outer_atoms_move_out_from_slab_middle_A": {"S": -0.71}}, "structure": {"cell": {"a": 12.036, "b": 3.21, "c": 9.996, "beta": 116.43}, "sites": [["Rh", "2a", 0, 0, 0], ["Ta", "4i", 0.3167, 0, 0.7078], ["S", "4i", 0.0103, 0, 0.2372], ["S", "4i", 0.2147, 0, 0.125], ["S", "4i", 0.3397, 0, 0.4603]], "relaxed_in": "r²SCAN+rVV10", "starting_structure": "a calculated one from the Alexandria database", "slab": {"atoms": 36, "thickness_A": 11.9, "surface_cell": {"a": 3.21, "b": 18.2, "gamma": 84.9}}}, "ground_state": {"method": "r²SCAN+rVV10", "program": "dft", "energy_above_hull_meV_per_atom": 63, "magnetic_order": "none"}, "run_times": {"this_property": ["The learned potential PET-OMat, first guess at the structure, which DFT may not use (9 atoms): 9 s on 4 vCPUs (AMD EPYC).", "The learned potential PET-OMat, screening and relaxations of candidate slabs, 2 runs (at most 112 atoms): 82 s (1 face) and 2.1 min (15 faces) on 16 vCPUs (Intel Xeon).", "r²SCAN+rVV10 relaxation in a fixed cell, 2 runs (cell with vacuum): 52 s (27 atoms, 48 k-points, 4 steps) and 90 s (36 atoms, 24 k-points, 5 steps) on 16 vCPUs (Intel Xeon).", "r²SCAN+rVV10 single point, 4 runs: from 23 s (9 atoms, 1,122 k-points) to 93 s (36 atoms, 51 k-points, cell with vacuum) on 16 vCPUs (Intel Xeon), summing to 3.7 min.", "Together these used 2.6 vCPU-hours.", "These runs were for 2 cuts of its faces together."]}}